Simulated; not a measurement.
{"formula": "K4Cu3PdF12", "space_group": "P4_2/mmc", "property": "magnetic ground state among collinear orders", "method": {"name": "r²SCAN+U (U = 3 eV on Cu)", "program": "dft", "known_error": "It can choose the wrong order, or give one to a crystal that really has none, and on three antiferromagnets of divalent Cu in our tests, r²SCAN with a U made the strongest coupling 1.3 to 1.9 times the measured one. Its competing phases and elements may have used any of our builds. Put on one zero, their energies agreed within 0.13 meV per atom in nine of ten, but about one magnetic run in fifty ended in another state."}, "notes": ["The moments are spins alone, and a site's is that within a sphere whose radius is about 0.4 of its atom's shortest bond.", "A label such as Cu1 counts that element's sites, in the structure's order.", "Where Cu is beyond divalent, the gap and the moments can be false: r²SCAN with a U gave both to LaCuO₃, whose films are paramagnetic metals (Wang et al., arXiv:2504.07369, 2025).", "With a U, an order of the d orbitals can distort a crystal far more than it really does."], "caution": "Some of these results are doubtful; see the notes after them.", "structure": {"cell": {"a": 8.241, "c": 8.119}, "sites": [["K", "8n", 0.2453, 0.2453, 0.25], ["Cu", "2a", 0, 0, 0], ["Cu", "2b", 0.5, 0.5, 0], ["Cu", "2c", 0, 0.5, 0], ["Pd", "2d", 0, 0.5, 0.5], ["F", "2e", 0, 0, 0.25], ["F", "2f", 0.5, 0.5, 0.25], ["F", "4i", 0, 0.5, 0.2366], ["F", "4j", 0.249, 0, 0], ["F", "4k", 0.2684, 0.5, 0.5], ["F", "4l", 0.2293, 0, 0.5], ["F", "4m", 0.2336, 0.5, 0]], "relaxed_in": "r²SCAN+U (U = 3 eV on Cu)", "starting_structure": "a calculated one from the Alexandria database"}, "values": {"magnetic_order": "antiferromagnetic", "kind_of_order_is_decided_in_this_method": null, "net_moment_μB_per_formula_unit": 0.0, "site_moments_μB": {"Cu1": [0.78, -0.78], "Cu2": [0.76, -0.76], "Cu3": [0.75, -0.75], "Pd": [1.3, -1.3], "F7": [0.04, -0.04], "F6": [0.05, -0.05], "F4": [0.06, -0.06]}, "list_of_orders_from_another_structure_or_filling": [{"order": "the ground state's order (spins opposed in all of the Cu–Cu pairs at 4.09 Å and all of the Cu–Pd pairs at 4.09 Å)", "energy_meV_per_magnetic_atom": -123}, {"order": "Cu opposed to Pd (spins opposed in none of the Cu–Cu pairs at 4.09 Å and all of the Cu–Pd pairs at 4.09 Å)", "energy_meV_per_magnetic_atom": -122}, {"order": "spins opposed in 2/3 of the Cu–Cu pairs at 4.09 Å and 2/3 of the Cu–Pd pairs at 4.09 Å", "energy_meV_per_magnetic_atom": -83}, {"order": "parallel spins", "energy_meV_per_magnetic_atom": 0}]}, "ground_state": {"method": "r²SCAN+U", "program": "dft", "energy_above_hull_meV_per_atom": 15}, "notes_on_the_results": {"notes": ["By their coarse meshes of k-points, the list's energies can be several meV off.", "The runs in the list of orders had another structure, spin state or filling of the orbitals than the ground state, so their energies don't measure the coupling of its spins.", "The crystal's relaxation began in space group Im-3m with 20 atoms in the primitive cell, and didn't keep that symmetry.", "Spins are opposed in all of the Cu1–Cu1 pairs at 4.06 Å and in all of the Cu2–Cu2 pairs at 4.06 Å. The spins form alternating (111) layers, 2.4 Å apart. The pairs that F bridges at over 140° are Cu–F–Cu at 4.06 Å (180°) and 4.12 Å (180°), all opposed; and Cu–F–Pd at 4.06 Å (180°) and 4.12 Å (180°), all opposed.", "This is the lowest state found from eight collinear starts. The list's distances and energies, per Cu or Pd atom, are from rougher runs with fewer k-points, on the structure to which parallel spins first relaxed. With the two compared states relaxed and with the full k-points, this state lies 83 meV per Cu or Pd atom below parallel spins. In rougher runs, whose k-points may differ, another magnetic order lies only 1.0 meV per Cu or Pd atom above the one that is given, and has a gap in r²SCAN+U that is about 0.4 eV narrower. The list leaves out further states.", "Parallel spins end 94 meV per Cu or Pd atom lower from a later start than from their first one, which may come from another structure, other moments or another filling of the orbitals.", "The electrons with a U may settle in several states, and this is the lowest that a search found in this cell. The orbitals with a U have less symmetry than the starting structure, and the atoms were free to follow.", "The crystal has moments on Pd, which has no U, and in our tests on such compounds the gap in r²SCAN+U was typically a third of HSE06's."]}}